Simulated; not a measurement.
{"formula": "BiFeIrO6", "space_group": "P-31c", "property": "surface energy and work function", "of": {"face": "(1 0 -1 2)", "termination": "O, with O at 0.10 Å, O at 0.49 Å and O at 0.68 Å beneath it as cut"}, "method": {"name": "r²SCAN on a slab", "program": "dft", "known_error": "In our r²SCAN tests on four faces of Fe and Ni, work functions were 0.25 to 1.0 eV too low, and Fe's mean surface energy matched measurement; other magnets' are untested."}, "notes": ["The surface stress is rough: in our test on one face of a metal, it went from 0.8 to 1.9 N/m with the mesh and the thickness.", "The moments are sizes, for each element's outermost atoms, however deep those lie. Each is within a sphere whose radius is about 0.4 of its atom's shortest bond, so a change in that bond at the face changes the value by that alone.", "The cut breaks 6.0 Fe–O (2.07 Å), 3.0 Bi–O (2.19 Å) and 3.0 Ir–O (1.97 Å) bonds per nm², for the two new faces together.", "The slab's atoms weren't shaken in DFT, so any distortion that orders the orbitals at the face may have been missed. In our tests with a U on six faces whose ions have a choice of orbitals, shaking lowered two surface energies, by 12 and 23%.", "The slab is bare and stoichiometric. A learned potential (PET-OMat) chose its cut and starting positions, from which r²SCAN relaxed it. A reconstruction may have been missed, and no other thickness was tried.", "The values leave out spin–orbit coupling.", "The remaining notes are on the crystal's structure and ground state.", "Without a U, r²SCAN can turn an insulating oxide or halide with moments into a metal.", "The magnetic orders were compared without spin–orbit coupling, which is strong on Ir, and can change which is lowest.", "r²SCAN can give a metal moments that are too large, or that the real one lacks, and can choose the wrong order."], "caution": "Some of these results are doubtful; see the notes after them.", "structure": {"cell": {"a": 5.337, "c": 8.431}, "sites": [["Bi", "2c", "1/3", "2/3", 0.25], ["Fe", "2b", 0, 0, 0], ["Ir", "2d", "2/3", "1/3", 0.25], ["O", "12i", 0.0323, 0.3497, 0.6238]], "relaxed_in": "r²SCAN", "starting_structure": "a calculated one from the Alexandria database", "slab": {"atoms": 72, "thickness_A": 12.5, "surface_cell": {"a": 5.34, "b": 12.51, "gamma": 90.0}}}, "values": {"surface_energy_J_per_m2": 0.69, "work_function_eV": 5.84, "tensile_surface_stress_averaged_over_directions_N_per_m": 0.6, "outer_atoms_move_out_from_slab_middle_A": {"O": -0.01}, "moment_within_spheres_of_topmost_atoms_μB": {"Ir": 0.62, "Fe": 3.52}, "their_moment_within_spheres_in_the_crystal_μB": {"Ir": 0.44, "Fe": 3.88}}, "ground_state": {"method": "r²SCAN", "program": "dft", "energy_above_hull_meV_per_atom": 141, "magnetic_order": "ferrimagnetic"}, "notes_on_the_results": {"notes": ["The slab was started in the crystal's magnetic order, and no other was tried, but the spins of some Ir atoms near a face turned over.", "In r²SCAN+U (U = 2.5 eV on Fe) the crystal is a metal. Here it's relaxed and cut without the U, which our slabs keep only for closed shells, or for magnets with a clear gap. The slab's d or f electrons may still have settled in other orbitals than the crystal's, which isn't checked directly.", "Another cut of this face gives 0.69 J/m².", "The remaining notes are on the crystal's structure and ground state.", "The Ir ions lie on a symmetry axis and, by a rough count from the net moment, may have their d level partly filled. Uniform strains that split it led to no clearly lower state, but no run started from a Jahn–Teller distortion that alternates from ion to ion. So r²SCAN could have missed a gap that needs such a distortion, or an order of the orbitals or charges.", "Spin–orbit coupling takes the ground state's density of states at the Fermi level from 0.25 to 0.37 per eV per atom."]}, "run_times": {"this_property": ["The learned potential PET-OMat, first guess at the structure, which DFT may not use (18 atoms): 11 s on 4 vCPUs (Intel Xeon).", "The learned potential PET-OMat, screening and relaxations of candidate slabs, 4 runs: from 92 s (at most 96 atoms, 1 face) to 4.6 min (at most 96 atoms, 11 faces) on 16 vCPUs (Intel Xeon), summing to 11 min.", "r²SCAN relaxation in a fixed cell, 5 runs (spin-polarised, cell with vacuum): from 3.0 min (72 atoms, 28 k-points, 7 steps) to 12 min (54 atoms, 35 k-points, 11 steps) on 16 vCPUs (Intel Xeon), summing to 40 min.", "r²SCAN single point, 8 runs (spin-polarised): from 2.5 min (18 atoms, 1,155 k-points) to 13 min (72 atoms, 55 k-points, cell with vacuum) on 16 vCPUs (Intel Xeon), summing to 49 min.", "Together these used 27 vCPU-hours.", "These runs were for 5 cuts of its faces together."]}}